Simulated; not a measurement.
{"formula": "LaPuBr5", "space_group": "P2_1/m", "property": "band gap", "method": {"name": "HSE06, without phonons or spin–orbit coupling", "program": "dft", "known_error": "We have no test on such magnets, and in our tests on four magnetic dioxides of actinides HSE06 missed the measured gap by 0.3 eV on average."}, "notes": ["The least direct gap is taken within one spin.", "Spin–orbit coupling, which is left out, splits the 5f bands of plutonium, and may change this gap markedly.", "HSE06 with spin–orbit coupling isn't set up here for magnets.", "Coordinates of k are in the reciprocal axes of the conventional cell.", "The remaining notes are on the crystal's structure and ground state.", "A partly filled 5f shell has several states in r²SCAN, and a calculation can end in one that is up to 0.1 eV per atom above the lowest, with another gap and another ranking of the magnetic orders.", "r²SCAN puts the filled 5f levels of plutonium too high and the empty ones too low, so the real gap may be much wider than r²SCAN's, as it was by 1.5 to 2 eV in our tests of three dioxides.", "The ground state's two gaps alone don't show whether spin–orbit coupling has inverted the bands.", "r²SCAN+rVV10 can choose the wrong magnetic order, or give one to a crystal that really has none."], "caution": "The crystal's structure or ground state is in some doubt; see the notes after the results.", "structure": {"cell": {"a": 7.845, "b": 4.207, "c": 13.465, "beta": 88.52}, "sites": [["La", "2e", 0.0748, 0.25, 0.1596], ["Pu", "2e", 0.5677, 0.25, 0.6548], ["Br", "2e", 0.1715, 0.25, 0.7738], ["Br", "2e", 0.1494, 0.25, 0.377], ["Br", "2e", 0.4528, 0.25, 0.1799], ["Br", "2e", 0.6586, 0.25, 0.4314], ["Br", "2e", 0.8053, 0.25, 0.9891]], "relaxed_in": "r²SCAN+rVV10", "starting_structure": "a calculated one from the Alexandria database"}, "values": {"band_gap_eV": 0.65, "gap_type": "indirect, but nearly direct", "valence_top_at": "zone-boundary point k = (0.5, 0, 0.5)", "conduction_bottom_at": "Γ", "least_direct_gap_eV": 0.67, "least_direct_gap_at": "zone-boundary point k = (0.5, 0, 0)", "band_gap_with_spin_orbit_eV": null}, "ground_state": {"method": "r²SCAN+rVV10", "program": "dft", "energy_above_hull_meV_per_atom": 21, "band_gap_eV": 0.19, "band_gap_with_spin_orbit_eV": 0.1, "magnetic_order": "ferromagnetic", "kind_of_order_is_decided_in_this_method": false}, "notes_on_the_results": {"notes": ["Both edges belong to the majority spin.", "The remaining notes are on the crystal's structure and ground state.", "The crystal's strongest bonds, judged by their lengths, formed layers before its relaxation, and now form a three-dimensional network.", "The ground state's moments on plutonium are the spins alone, without the orbital moments that spin–orbit coupling brings. The real moments on plutonium, and their order, may be quite different, or they may vanish.", "The magnetic order is undecided, since the lowest states are too close to rank with confidence."]}, "run_times": {"this_property": ["HSE06 single point with band energies, 3 runs (14 atoms, 18 k-points, spin-polarised): from 17 min (bands at 5 k-points) to 17 min (bands at 8 k-points) on 16 vCPUs (Intel Xeon), summing to 51 min.", "PBEsol+U single point, 2 runs (14 atoms, 6 k-points, spin-polarised): 15 to 24 s each on 4 vCPUs (Intel Xeon).", "PBEsol+U search for the lowest filling of the orbitals (14 atoms, 6 k-points, spin-polarised, light settings): 28 s on 4 vCPUs (Intel Xeon).", "Together these used 14 vCPU-hours."]}}